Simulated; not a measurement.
{"material": "amorphous Al₇₈Si₁₇Sr₅ oxide", "nominal_atomic_percent": {"Al": 30.47, "O": 60.94, "Si": 6.64, "Sr": 1.95}, "how_its_cells_were_made": "The learned potential PET-MAD-S 1.6 cooled 6 melts of about 98 atoms (starting temperature 3100 to 3600 K) at 67 to 80 K/ps, with its pressure corrected to DFT's, to 45% of their starting temperature, and then to 300 K in a few ps. VASP, in r²SCAN+rVV10 without spin, then relaxed each glass's atoms and volume at 0 K. Springs kept the hot anions from pairing. So fast a quench leaves more disorder than a real glass has, and the composition may really crystallise or unmix.", "cell": "Number 1 of 6. One cell's values scatter about the glass's.", "atoms_in_the_cell": {"Al": 30, "O": 61, "Si": 7, "Sr": 2}, "structure": {"method": "A learned potential's quench, last relaxed in r²SCAN+rVV10 by our DFT code.", "cubic_cell_side_angstrom": 10.439, "positions_angstrom": {"Al": [[7.16, 1.45, 7.94], [1.44, 4.83, 0.28], [7.87, 5.36, 7.56], [7.17, 3.12, 2.71], [7.31, 5.8, 4.49], [0.02, 7.38, 10.22], [1.11, 9.16, 6.65], [9.12, 4.57, 0.88], [9.7, 3.58, 8.49], [4.42, 2.49, 4.39], [3.03, 9.55, 3.88], [4.09, 4.78, 9.44], [6.13, 8.46, 3.04], [2.79, 6.38, 2.74], [8.55, 1.91, 5.72], [0.15, 10.33, 0.61], [6.62, 4.0, 10.07], [1.96, 2.41, 9.92], [5.79, 5.97, 1.78], [10.07, 3.6, 3.8], [5.69, 7.71, 7.72], [5.45, 0.29, 6.23], [7.74, 7.02, 9.99], [4.03, 3.67, 1.95], [1.96, 1.84, 2.29], [4.92, 8.05, 5.26], [2.42, 6.93, 5.75], [5.19, 4.94, 6.57], [10.25, 5.83, 5.77], [2.48, 4.1, 5.08]], "O": [[0.7, 7.4, 5.68], [6.87, 5.04, 2.96], [10.37, 3.94, 10.2], [9.27, 8.0, 9.07], [1.56, 6.02, 1.55], [3.16, 8.49, 5.47], [0.52, 1.97, 3.43], [4.77, 6.7, 6.56], [0.78, 2.42, 8.38], [3.6, 6.49, 9.32], [4.39, 3.97, 5.41], [7.51, 1.36, 2.53], [9.15, 6.38, 0.55], [4.33, 0.98, 5.16], [4.9, 3.88, 0.34], [2.93, 3.07, 3.55], [0.8, 8.69, 0.58], [2.3, 5.74, 7.06], [7.68, 3.55, 1.03], [5.3, 8.61, 9.14], [9.78, 0.15, 9.56], [6.55, 5.81, 0.18], [9.61, 5.06, 7.24], [9.76, 10.25, 2.15], [5.32, 4.5, 8.25], [5.31, 0.82, 7.92], [7.71, 9.12, 3.09], [8.96, 6.25, 4.67], [2.31, 2.8, 6.26], [0.64, 4.45, 4.96], [7.42, 8.62, 0.26], [4.17, 5.41, 2.23], [2.72, 5.82, 4.43], [1.92, 8.15, 7.95], [8.08, 4.41, 9.04], [5.4, 7.67, 1.72], [9.03, 0.46, 4.46], [5.37, 2.85, 2.91], [6.41, 2.32, 9.35], [0.02, 1.67, 5.9], [5.77, 9.01, 6.48], [9.93, 4.43, 2.36], [6.2, 7.17, 4.33], [7.17, 6.86, 8.21], [1.85, 0.27, 7.16], [7.0, 1.18, 6.15], [2.84, 0.38, 2.65], [2.55, 8.1, 2.88], [7.54, 10.12, 8.58], [9.82, 9.55, 7.05], [1.03, 6.21, 9.44], [8.44, 3.12, 4.37], [2.38, 3.27, 1.22], [4.86, 9.26, 3.89], [5.59, 0.23, 0.07], [1.16, 9.93, 4.68], [6.92, 5.04, 6.1], [2.48, 4.1, 9.43], [1.25, 1.23, 0.67], [3.51, 1.59, 9.67], [8.62, 2.4, 7.52]], "Si": [[5.04, 1.36, 9.42], [9.19, 9.55, 8.51], [0.21, 0.77, 4.51], [1.36, 1.77, 6.98], [6.47, 9.49, 9.8], [2.24, 6.64, 8.42], [8.38, 0.12, 2.93]], "Sr": [[3.39, 9.0, 0.66], [10.33, 7.76, 3.04]]}}, "density": {"method": "The volume that VASP's r²SCAN+rVV10 gave after the learned potential's quench.", "known_error": "It was 4% from the measured density (root mean square) in 45 oxide glasses and dense films.", "g_per_cm3": 3.15}, "thermal_conductivity": {"method": "Calculated by the harmonic theory of Allen and Feldman, in r²SCAN+rVV10 without spin, by our plane-wave PAW DFT code. That relaxed the cell's atoms again at its volume, to 0.003 eV/Å, and found its force constants by perturbation theory, at 500 eV and Γ. They were interpolated to 4×4×4 wavevectors, with the long-ranged forces of the Born charges. A mode's diffusivity sums its couplings to the others by the heat flux, and we gave that sum's delta function a Gaussian's standard deviation of 1.5 meV, which is four spacings of the lower half of the modes. The modes have Bose–Einstein statistics, and the structure is frozen at every temperature. Anharmonicity, the long free paths of sound waves, any electrons' heat and a film's interfaces are left out.", "known_error": "It usually reads low, and it failed its check on films. For about 55 bulk oxide glasses at room temperature, it gave a median 0.8 of the measured value, and 0.65 to 1.1 for eight in ten. About a quarter of those were measured as diffusivities, which we multiplied by our own heat capacities. For 19 oxide and nitride films the median was 0.8 too, but that range was 0.5 to 1.6, and it predicted the changes between one laboratory's films no better than assuming none. In–Zn and In–Ga–Zn oxides read 0.45 to 0.75, and no oxide of Hf or Zr could be checked. Other temperatures are nearly unchecked, and the cold values can be much lower still, as Si₃N₄'s was at 100 K.", "at_300_k_w_per_m_k": 1.24, "along_x_y_and_z_at_300_k_w_per_m_k": [1.28, 1.23, 1.22], "by_temperature_w_per_m_k": {"100 K": 0.499, "150 K": 0.773, "200 K": 0.98, "250 K": 1.13, "300 K": 1.24, "400 K": 1.39, "500 K": 1.48, "600 K": 1.53}}, "dielectric_response": {"method": "Perturbation theory in r²SCAN+rVV10 by our DFT code, on a shifted 2×2×2 mesh, with the ions' part from the harmonic modes at Γ. One soft mode can dominate that part in a cell.", "known_error": "These weren't themselves checked against measurements. In 356 oxide cells both constants were a median 2% above those of a method in VASP, whose static constant erred by about 25% against measured oxides. That one was 1.6 to 1.8 times too high for five of nine films with much La or Zr, and only 0.4 to 0.6 of the four highest measured constants, those of Nb₂O₅, SrTa₂O₆, LaLuO₃ and a bismuth borate.", "electronic_dielectric_constant": 2.74, "static_dielectric_constant": 9.15, "mean_born_charges_e": {"Al": 2.76, "O": -1.79, "Si": 3.1, "Sr": 2.52}}, "run_times": ["r²SCAN+rVV10 relaxation, perturbation theory with a field and Allen–Feldman sums in our DFT code (100 atoms): 392 s on 16 vCPUs (AMD EPYC)."]}